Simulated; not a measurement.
{"formula": "KLiTe", "space_group": "P4/nmm", "property": "barrier to an ion's migration", "of": {"ion": "Li", "charge": 1, "mechanism": "vacancy", "path": "the easiest"}, "method": {"name": "r²SCAN+rVV10 in a supercell, on paths from nudged elastic bands in the learned potential PET-MAD", "program": "The DFT code, with UPET 0.3.1 and ASE 3.30 for the paths", "known_error": "For vacancies of singly charged cations in eleven crystals in our tests, plain r²SCAN missed measured barriers by 0.1 eV on average, and at worst by 0.3 eV."}, "notes": ["The barrier is the least energy, above the lowest form of one isolated vacancy, at which the hops that were found join into an endless path. The energy to make the vacancy, its binding to other defects, and zero-point motion are left out.", "The supercell has 48 atoms and repeats every 12.3 Å, with the crystal's lattice held. The vacancy is made by removing Li⁺, against a uniform background charge, so no polaron goes with it.", "The potential's own figures, the neighbours at the saddle and the size corrections come from structures that the learned potential PET-MAD relaxed and DFT didn't. The potential was trained on r²SCAN, and has no notion of charge.", "Each energy has its own size correction, for the strain between the defect and its periodic copies, which the potential finds in a cell of 288 atoms.", "The search follows a limited number of forms and hops, and can miss a lower path.", "Fixed settings of the search for hops, unless a run says otherwise: BFGS relaxes the defect's forms to 0.015 eV/Å or for 150 steps, whichever comes first. Each hop is first relaxed halfway along, in up to 5 of the roomiest ways past the atoms in between. Only hops that may bear on a barrier, and a few more, get a band, by one of those ways. Another way gets one only if its middle lies below that band's top, so a lower way can be missed. A band starts with 5 to 9 images between its ends, and has springs of 1 eV/Å² and the improved tangent. FIRE moves it to 0.3 eV/Å or for 25 steps, and then, with its top image climbing and looser limits for the others, to 0.04 eV/Å or for 80 steps. A band that passes a resting place is split there. A top image that hasn't settled is then moved on its own, by BFGS. A hop is given up if its ends relax to other places, if over 0.12 eV/Å is left on its top image, or if an atom jumps over 2.2 Å between images. In a larger cell BFGS relaxes each form and saddle to 0.01 eV/Å or for 110 steps, with a saddle kept from moving along its unstable mode, or along its band if none is found. It counts as lost there if its fastest atom's distance to one of its 4 nearest neighbours changes by over 0.3 Å. Any band still running 120 minutes into the search is stopped, and so is any relaxation at 180 minutes.", "Fixed settings of the denser bands in PET-MAD: up to 12 hops that still have no saddle, and may decide the easiest path or the barrier that was asked for, get such bands from two starts, and keep the lower. Those have 7 to 35 images between their ends, whatever number the run has set, and springs of 5 eV/Å². FIRE moves them whole for up to 250 steps, and only then do their top images climb, by BFGS. They are given up 220 minutes into the search, and in this potential the search's other two limits on time are 180 minutes longer than usual.", "Fixed settings of DFT's correction of a hop: it takes up to 10 quasi-Newton steps, which start from the potential's force constants and move no atom over 0.2 Å. They end once the next is predicted to change the energy by under 0.02 eV, or 0.06 after the last that is allowed, and that change is added. A saddle whose first forces reach 0.15 eV/Å (rms) is also tested by a step off it, if any step is left.", "The values leave out spin–orbit coupling.", "The remaining notes are on the crystal's structure and ground state.", "The gap in r²SCAN+rVV10 is typically 20 to 30% too narrow, by our tests.", "With spin–orbit coupling a gap in r²SCAN+rVV10 is usually too narrow, so it needn't be nearer the real one than the gap without."], "caution": "Some of these results are doubtful; see the notes after them.", "structure": {"origin_choice": 2, "cell": {"a": 4.806, "c": 7.647}, "sites": [["K", "2c", 0.25, 0.25, 0.3355], ["Li", "2a", 0.75, 0.25, 0], ["Te", "2c", 0.25, 0.25, 0.7999]], "relaxed_in": "r²SCAN+rVV10", "starting_structure": "a measured one from the Crystallography Open Database"}, "values": {"barrier_eV": 0.62, "path_crosses_the_crystal": "in the ab plane", "hops_calculated_in_DFT": [{"between": "two Li sites", "length_Å": 3.4, "direction": "along ⟨110⟩", "saddle_above_the_lowest_form_eV": 0.62}], "neighbours_of_the_moving_ion": {"at_the_limiting_saddle": "2 Te at 2.56 Å and 2 K at 3.13 Å", "nearest_other_atom_there": "Li at 3.75 Å", "nearest_Te_there_had_they_not_moved": "2.29 Å", "nearest_Te_when_it_is_on_its_lattice_site": "4 at 2.85 Å"}, "size_correction_in_the_barrier_eV": -0.02, "by_the_learned_potential_alone": {"barrier_eV": 0.6, "energies_along_the_limiting_hop_without_size_correction_eV": [0.0, 0.11, 0.33, 0.54, 0.61, 0.55, 0.34, 0.12, 0.0], "limiting_hop_bows_by_Å": 0.0}}, "ground_state": {"method": "r²SCAN+rVV10", "program": "dft", "energy_above_hull_meV_per_atom": 0, "magnetic_order": "none"}, "notes_on_the_results": {"notes": ["For the vacancy and the saddle, DFT's energy is that of a structure which the potential relaxed and DFT didn't, since DFT's forces on it were already small.", "On the potential's vacancy and saddle, r²SCAN+rVV10 found forces of 0.02 eV/Å (rms), for which the change from relaxing, under 0.02 eV, was only estimated.", "Of 2 candidate hops, the potential has a finished band for 1. Those with no finished band include one of 4.81 Å along a, whose roughly relaxed middle lies at 1.66 eV.", "No barrier is given for all three directions, since Li's sites don't join up in all three directions by hops of up to 6.3 Å, the longest that the search follows.", "In the supercell the potential has 0.61 eV for the saddle that limits its own easiest path, and on the same structures, with no atom moved, a second potential, PET-OMat, has 0.64 eV.", "The remaining notes are on the crystal's structure and ground state.", "Learned potentials relaxed some other structures of this formula and put them higher, and DFT didn't calculate them, so one may still be lower."]}, "run_times": {"this_property": ["The learned potential PET-MAD, relaxations and nudged elastic bands for a vacancy's hops, then single points of the smaller cell in PET-OMat (47 atoms, at least 1 path, minima and saddles relaxed again with 287 atoms): 69 s on 16 vCPUs (AMD EPYC).", "The learned potential PET-MAD, finite-difference Hessian to precondition DFT's steps, 2 runs (47 atoms): 40 to 41 s each on 4 vCPUs (AMD EPYC).", "r²SCAN+rVV10 single point, 2 runs (47 atoms, 1 k-point, charged cell): 19 s each on 4 vCPUs (AMD EPYC).", "Together these used 26 vCPU-minutes."]}}